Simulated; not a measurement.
{"formula": "Ti2AuAl2", "space_group": "P4/mbm", "property": "optical response and colour of a metal", "method": {"name": "r²SCAN", "program": "dft", "known_error": "In our tests on 21 metals, its reflectance near 633 nm missed the measured one by 4 percentage points in the median, but by 19 to 28 in copper, TiN and AuAl₂, and in an earlier test by 38 in VN."}, "notes": ["The spectrum is that of independent particles, without local fields or spin–orbit coupling. The free electrons' damping isn't calculated, but taken as 0.1 eV. The transitions between bands are smeared by 0.1 eV, and their lifetimes, which would smooth peaks and dips, are left out.", "A reflectance is a flat surface's at normal incidence, and the colour is that of its mirror reflection in daylight. They and ε are means over polarisations. The film is free-standing and has that mean ε, and the sunlight is AM1.5G. The sphere is far smaller than the wavelength, and a value for a range is a mean over photon energy.", "r²SCAN puts the filled d bands of Au too high, so any transitions from them begin too low, in a true metal by some tenths of an eV.", "The lowest plasmon is taken as the first energy at which ε₁ rises through zero with an ε₂ under 2, or under 5 if that zero is sharp. The strongest peak of energy loss can lie far higher. Over 8 eV ε₁ often grazes zero, so the plasmon can be many eV wide, and another zero could have counted. Its energy hasn't been tested against measurement."], "values": {"unscreened_plasma_energy_of_free_electrons_eV": 2.37, "least_unscreened_plasma_energy_over_polarisations_eV": 1.83, "polarisation_of_plasmon_and_onset": "along c", "lowest_plasmon_eV": 14.48, "interband_onset_eV": null, "reflectance_percent": {"450 nm": 52, "550 nm": 51, "633 nm": 53, "650 nm": 53}, "permittivity_at_633_nm": {"ε1": 3.1, "ε2": 24}, "interband_ε2": {"0.5 eV": 41, "0.75 eV": 38, "1 eV": 28, "1.25 eV": 25, "1.5 eV": 26, "2 eV": 23, "3 eV": 13, "5 eV": 11}, "colour_CIELAB": {"L*": 77, "a*": 2, "b*": 0, "C*": 2}, "sunlight_absorbed_by_an_opaque_piece_percent": 47, "daylight_through_a_10_nm_film_percent": 23, "width_of_hyperbolic_range_eV": 0.05, "absorption_of_a_small_sphere_in_water_um2_per_um3": {"400 to 700 nm": 14, "700 to 1350 nm": 4.5}, "mean_interband_ε2_from_800_to_2500_nm": 31}, "structure": {"cell": {"a": 6.422, "c": 4.026}, "sites": [["Ti", "4g", 0.1581, 0.6581, 0], ["Au", "2b", 0, 0, 0.5], ["Al", "4h", 0.361, 0.861, 0.5]], "relaxed_in": "r²SCAN", "starting_structure": "a calculated one from the Alexandria database"}, "ground_state": {"method": "r²SCAN", "program": "dft", "energy_above_hull_meV_per_atom": 75, "magnetic_order": "none"}, "notes_on_the_results": {"notes": ["The free electrons' plasma energy is 2.37 eV (1.8 across c and 3.2 along c). The plasmon is given for light polarised along c, where the crystal conducts best. That polarisation's ε₁ first rises through zero at 0.48 eV, but with an ε₂ of 27 that is too damped to count as a plasmon. The lowest zero that is sharp, or has little loss, is the plasmon at 14.48 eV.", "Up to 8 eV, the mean ε₂ of the transitions between bands has a local peak of 41 at 0.6 eV. For light polarised along c, the ε₂ of the transitions between bands is already over 1 at 0.3 eV, the lowest energy that is looked at, so no onset is given. A clear window, in which it stays under 1 just above the plasmon, is looked for only where the plasmon lies under 5 eV.", "At 633 nm, by axis, ε is 2.0 + 29i across c and 5.4 + 13i along c. Depending on the polarisation, it reflects 58% across c and 42% along c, a contrast of 17 points by the unrounded values.", "The absorption of a small sphere of it in water has no strong, clear peak between 0.5 and 5 eV, but rises to 48 μm² per μm³ by 5 eV. The sphere's plasmon needs ε₁ near −3.5 and a small ε₂.", "From 0.3 eV, the lowest energy that is looked at, to 0.35 eV the crystal is hyperbolic: ε₁ is negative for one polarisation and positive for another, and in both larger in size than ε₂. The loss matters least at 0.30 eV, where ε is 32 + 24i across c and −61 + 51i along c. Its upper end is set by the negative ε₁, and just beyond it ε is −35 + 36i along c."]}, "run_times": {"this_property": ["r²SCAN single point with independent-particle optics (10 atoms, 350 k-points, 175-point k-mesh for the optics, 122 bands, k·p interpolation between the k-points): 63 s on 4 vCPUs (AMD EPYC)."]}}